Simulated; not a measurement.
{"formula": "TiTa2Cr", "space_group": "P4/mmm", "property": "magnetic ordering temperature, exchange couplings and magnons", "method": {"name": "r²SCAN linear response, with a classical Monte Carlo", "program": "The DFT code and UppASD 6.0.2"}, "notes": ["The spins are turned slightly, with all the electrons free to relax, and the energy is mapped on E = −Σ J e·e over pairs of unit vectors, so a positive J favours parallel spins.", "The Curie–Weiss temperature is much rougher than an ordering temperature, and can have the wrong sign where couplings compete.", "A coupling's neighbours are the number of such pairs that an atom of its first site has, on average.", "The values leave out spin–orbit coupling.", "The remaining notes are on the crystal's structure and ground state.", "r²SCAN puts the magnetic metals Cr, Fe and Co too low in energy beside many of their compounds, so one that has been made can seem unstable, most of all where that element is among its competing phases.", "r²SCAN can give a metal moments that are too large, or that the real one lacks, and can choose the wrong order."], "caution": "Some of these results are doubtful; see the notes after them.", "structure": {"cell": {"a": 3.115, "c": 6.653}, "sites": [["Ti", "1a", 0, 0, 0], ["Ta", "2h", 0.5, 0.5, 0.2741], ["Cr", "1b", 0, 0, 0.5]], "relaxed_in": "r²SCAN", "starting_structure": "a calculated one from the Alexandria database"}, "values": {"neel_temperature_K": 148, "mean_field_temperature_K": 187, "curie_weiss_temperature_K": 160, "model_keeps_the_order": true, "magnon_bandwidth_meV": 226, "mean_spins_with_what_they_induce_μB": {"Cr": 0.6}, "chief_couplings": [{"pair": "Cr–Cr", "distance_Å": 3.12, "neighbours": 4, "spins": "parallel", "J_meV": 6.72}, {"pair": "Cr–Cr", "distance_Å": 4.41, "neighbours": 4, "spins": "parallel", "J_meV": 1.32}, {"pair": "Cr–Cr", "distance_Å": 6.23, "neighbours": 4, "spins": "parallel", "J_meV": 1.12}, {"pair": "Cr–Cr", "distance_Å": 6.97, "neighbours": 8, "spins": "parallel", "J_meV": 0.67}, {"pair": "Cr–Cr", "distance_Å": 9.11, "neighbours": 8, "spins": "opposed", "J_meV": -0.23}, {"pair": "Cr–Cr", "distance_Å": 9.85, "neighbours": 8, "spins": "parallel", "J_meV": 0.25}]}, "ground_state": {"method": "r²SCAN", "program": "dft", "energy_above_hull_meV_per_atom": 107, "magnetic_order": "antiferromagnetic", "kind_of_order_is_decided_in_this_method": false}, "notes_on_the_results": {"notes": ["In this calculation it is a metal.", "All of one atom's couplings add up to: Cr +48.3 meV. In such a sum each counts as positive where it favours this order. The model fades them out between 12 and 24 Å, and each sum is of the faded ones, though the chief couplings are given whole. In the model, parallel spins lie 3.5 meV per spin above this order, with the structure held.", "In the model this order is stable against every small turn, so no spiral, canting or other order lies lower.", "Moments this small change their size as they turn, which the model leaves out, so the temperatures may be wrong by a factor of two or more.", "The magnons are from linear spin-wave theory without anisotropy, and long waves travel at 21 km/s in the fastest direction and 12 in the slowest. But the long waves depend too much on distant couplings for that to be given as a value. The higher magnons would be broadened by the electrons' spin flips. The model holds these small moments at a fixed size, so its magnons may be far off.", "The response is on a k-mesh of 784 points, with a smearing of 0.1 eV.", "A metal's distant couplings converge slowly. In our test on 142 metals of up to 16 atoms, by the force theorem, a k-mesh 1.5 times as fine, with the couplings faded out by 36 Å, changed the mean-field temperature by a median 1%. It changed those stiffnesses and magnon speeds that we would give as values by a median 3%, and one in ten by over 14%, and it reversed the order's stability against small turns in 9 of the metals.", "The remaining notes are on the crystal's structure and ground state.", "The magnetic order is undecided, since the lowest states are too close to rank with confidence."]}, "run_times": {"this_property": ["r²SCAN single point (8 atoms, 128 k-points, spin-polarised, light settings): 25 s on 4 vCPUs (Intel Xeon).", "r²SCAN single point with exchange couplings (8 atoms, 784 k-points, spin-polarised): 29 min on 8 vCPUs (Intel Xeon).", "UppASD, classical Heisenberg Monte Carlo temperature scan with the model's ground state and spin waves (2 spins and 934 couplings per cell, supercells of some thousands of spins): 10 min on 2 vCPUs (AMD EPYC).", "Together these used 4.2 vCPU-hours."]}}